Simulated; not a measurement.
{"formula": "HfZrCu6", "space_group": "R-3", "property": "electric field gradients and quadrupole couplings", "method": {"name": "r²SCAN", "program": "dft", "known_error": "In our tests on 74 crystals, 83 quadrupole couplings of various elements lay typically 10% from the measured ones, and within 25% four times in five, though small ones can be far off."}, "notes": ["The gradients are for atoms at rest. Vzz is the tensor's principal value of largest size. A coupling is the size of eQVzz/h, for the isotope's tabulated quadrupole moment Q (Stone, IAEA, INDC(NDS)-0833, 2021).", "Spin–orbit coupling is left out, which can move the gradients at and beside Hf. In our tests it moved some heavy elements' by next to nothing, and Bi's in Bi₂Se₃ by over half."], "caution": "Some of these results are doubtful; see the notes after them.", "values": {"sites": {"Hf": {"Vzz_1e21_V_per_m2": 17.4, "asymmetry": 0.0, "isotope": "177Hf", "quadrupole_coupling_size_MHz": 1419, "highest_NQR_line_MHz": 304}, "Zr": {"Vzz_1e21_V_per_m2": 6.38, "asymmetry": 0.0, "isotope": "91Zr", "quadrupole_coupling_size_MHz": 27.1, "highest_NQR_line_MHz": 8.14}, "Cu": {"Vzz_1e21_V_per_m2": -4.07, "asymmetry": 0.35, "Vzz_axis": "towards a neighbouring Cu", "isotope": "63Cu", "quadrupole_coupling_size_MHz": 21.6, "highest_NQR_line_MHz": 11.0}}}, "structure": {"cell": {"a": 7.422, "c": 7.124}, "sites": [["Hf", "3a", 0, 0, 0], ["Zr", "3b", 0, 0, 0.5], ["Cu", "18f", 0.0016, 0.296, 0.7511]], "relaxed_in": "r²SCAN", "starting_structure": "a calculated one from the Alexandria database"}, "ground_state": {"method": "r²SCAN", "program": "dft", "energy_above_hull_meV_per_atom": 81, "magnetic_order": "none"}, "notes_on_the_results": {"notes": ["By Löwdin's projections, Cu's d orbitals hold 9.69 electrons, and dxy + dx²−y² − (dxz + dyz)/2 − dz² is −0.02, with z along the axis of Vzz. These counts move charge from anions to cations, so they compare only between sites with like neighbours, and to about 0.03 electron. A positive imbalance makes Vzz more positive, but uneven p orbitals, which aren't counted, often outweigh it.", "At Hf and Zr, a coarser mesh of k-points may change the gradient by up to a quarter, or by 0.04 × 10²¹ V/m² where it is small."]}, "run_times": {"this_property": ["r²SCAN single point with electric field gradients, 2 runs (8 atoms): 11 s (2,000 k-points) and 54 s (4,394 k-points) on 16 vCPUs.", "r²SCAN single point (8 atoms, 10×10×10 k-mesh): 24 s on 16 vCPUs (Intel Xeon).", "Together these used 24 vCPU-minutes."]}}